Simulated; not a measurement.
{"formula": "Mg3Cd(CO3)4", "space_group": "R32", "property": "refractive index and optical absorption", "method": {"name": "r²SCAN by independent particles, moved to HSE06's gap, without excitons, local fields, phonons or spin–orbit coupling", "program": "dft", "known_error": "In our tests on 54 crystals with direct gaps over 1.2 eV, it missed the refractive index measured below the gap by 3% on average, while Abbe numbers were about a quarter too high, and absorption near the edge was often only half the measured."}, "notes": ["Local fields, which are strong in a molecule or a molecular ion, would lower the index most along its bonds, and can halve the birefringence, though they hardly changed a carbonate's.", "The remaining notes are on the crystal's structure and ground state.", "The gap in r²SCAN is typically 20 to 30% too narrow, by our tests."], "structure": {"cell": {"a": 9.491, "c": 7.704}, "sites": [["Mg", "9d", 0.5425, 0, 0], ["Cd", "3a", 0, 0, 0], ["C", "3b", 0, 0, 0.5], ["C", "9e", 0.4582, 0, 0.5], ["O", "9e", 0.593, 0, 0.5], ["O", "9e", 0.8648, 0, 0.5], ["O", "18f", 0.0093, 0.207, 0.1793]], "relaxed_in": "r²SCAN", "starting_structure": "a calculated one from the Alexandria database"}, "values": {"refractive_index_at_long_wavelengths": 1.66, "electronic_permittivity": 2.76, "refractive_index_at_589_nm": 1.68, "refractive_index_at_589_nm_by_polarisation": {"across c": 1.74, "along c": 1.54}, "birefringence_at_long_wavelengths": 0.186, "birefringence_at_589_nm": 0.195, "abbe_number": 63, "onset_of_direct_absorption_at_1_per_μm_eV": 6.22, "onset_above_band_gap_eV": 0.43, "onset_of_direct_absorption_at_10_per_μm_eV": 7.32, "direct_absorption_at_589_nm_per_μm": 0, "efficiency_of_an_ideal_solar_cell_0.5_μm_thick_by_direct_absorption_percent": 0.0}, "ground_state": {"method": "r²SCAN", "program": "dft", "energy_above_hull_meV_per_atom": 13, "magnetic_order": "none"}, "notes_on_the_results": {"notes": ["Every transition is moved up by 1.33 eV, which makes the least direct gap 5.87 eV, as in HSE06. The band gap in HSE06 is 5.79 eV, and without phonons nothing is absorbed between the two.", "The transition across r²SCAN's least direct gap, at Γ, is weak: its Kane energy 2|p|²/m is 0.01 eV, as a mean over polarisations (0.00 across c and 0.03 along c). The first transition at that point whose mean Kane energy is 1 eV or more lies 1.47 eV higher.", "Direct absorption that is under 1 per μm, but can still matter in a thick piece, begins at the least direct gap of 5.87 eV.", "Some polarisation reaches 1 per μm at 6.20 eV, and at 6.60 eV all of them do, a spread of 0.41 eV. By axis, it is first reached at 6.20 eV across c and 6.60 eV along c.", "Up to 13 eV, the mean ε₂, smoothed by 0.1 eV, has peaks of 1.6 at 7.5 eV, 3.4 at 8.9 eV and 3.4 at 9.7 eV.", "The onsets share the error of HSE06's gap. In our tests on crystals other than halides to which it gave 4 to 6 eV, HSE06 missed 14 measured band gaps by 0.4 eV on average, nearly always too narrow, and 28 edges of absorption by as much, either way."]}, "run_times": {"this_property": ["HSE06 single point with band energies (20 atoms, 3×3×3 k-mesh, bands at 3 k-points): 27 s on 16 vCPUs (Intel Xeon).", "r²SCAN single point with independent-particle optics (20 atoms, 100 k-points, 118 bands, k·p interpolation between the k-points): 1.7 min on 4 vCPUs (Intel Xeon).", "r²SCAN single point with independent-particle optics (20 atoms, 100 k-points, 1 k-point for the optics, 34 empty bands): 43 s on 4 vCPUs (Intel Xeon).", "Together these used 17 vCPU-minutes."]}}